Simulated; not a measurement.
{"material": "amorphous SiO₂/largely crystalline HfO₂ with an oxide layer of 50% Ba and 50% Po", "family": "dipole layers between amorphous silica and largely crystalline hafnia", "design": {"dopant": "Ba", "codopant": "Po", "share": 50}, "added_cations_1e14_per_cm2": {"Ba": 3.63, "Po": 3.63}, "method": "Learned potentials made this structure. NEP89 quenched the two films, and PET-MAD relaxed them, and then, with every mass set to 25 u, melted the middle of the stack at 5000 K, held it at 3200 K for 4.5 ps, cooled it to 1400 K in 9 ps and then to 100 K, and relaxed it. r²SCAN at 500 eV (PAW, Γ point, dipole correction) then relaxed it for up to 12 steps, towards 0.12 eV/Å. Atoms tagged 0 stayed where the potentials put them, and those tagged 2 moved as one body. The undoped stacks' and crystalline oxides' values were calculated beforehand in the DFT code, with the same PAW files. A threshold shift is the vacuum step of a blank, which is the same stack with a layer of HfO₂, less this stack's.", "check_against_measurements": "This method missed its check: for six elements, differences between mean shifts were 0.32 V off, where 0.25 was allowed and predicting no change gives 0.44. That supports a large change's direction, and not its size. The other quantities are unchecked. No measured shift was compared for Ba. No measured shift was compared for Po.", "limits": "There is no silicon channel, gate metal or fixed charge, and the layer was put at the interface by hand. The potentials have no explicit long-range electrostatics. PET-MAD's energies favour large dipoles more than r²SCAN's do, so it probably exaggerates differences between layers. The slab's free faces can set its gap. The melt's height is fixed by an assumed volume for each oxide, which the added thickness mostly repeats.", "note": "This is one small glass. Its step scatters from glass to glass by 0.6 to 1.2 V, depending on the layer, so only the mean of many is a prediction. A state's shares are as the DFT code divides it among the atoms, and another division would give other shares.", "zero_of_the_shifts": "The blank only adds HfO₂ to HfO₂, which should shift nothing, yet its vacuum step lies 0.26 ± 0.05 V from that of the stack with no layer, for an unknown cause. So the zero of these shifts is unsure by about that much, and those from the blank were mostly more negative than the measured ones.", "threshold_shift_of_all_cells_V": {"mean": -1.152, "standard_error": 0.073, "cells": 127, "mean_from_the_stack_with_no_layer": -0.888}, "r2SCAN": {"vacuum_step_hafnia_less_silica_eV": -1.101, "slab_gap_eV": 2.966, "highest_filled_state_shares": {"Si": 0.0, "O": 0.95, "Hf": 0.05, "Po": 0.0, "Ba": 0.0}, "lowest_empty_state_shares": {"Si": 0.02, "O": 0.44, "Hf": 0.01, "Po": 0.44, "Ba": 0.08}, "threshold_shift_V": -0.751, "largest_force_left_eV_per_angstrom": 0.081, "dopants": {"Ba": {"effective_coordination_number": 5.63, "oxygen_bond_angstrom": 2.722, "share_of_its_oxygens_on_Si": 0.45, "share_of_its_oxygens_on_Hf": 0.4}, "Po": {"effective_coordination_number": 3.69, "oxygen_bond_angstrom": 2.073, "share_of_its_oxygens_on_Si": 0.29, "share_of_its_oxygens_on_Hf": 0.5}}, "Si_O_Si_bridges": 44, "oxygens_on_one_Si": 8, "O_O_bonds": 0}, "structure_from_the_learned_potentials": {"cell_angstrom": [10.5, 10.5, 30.0], "elements": "Si Si Si O O O O O Si O O O O O O O O O Si O Si O O O Si O O O O O Si O Si O O Si Si O Si Si Si O O O Si O O O Si O O Si O Si Si O O O O O O O O Si O O O Si Si O Si Si Hf O O Hf Hf O Hf O O O O O O Hf O Hf O Hf Hf O O Hf Hf O O O O Hf O O Hf O O O O Hf Hf Hf O Hf O O O O O Hf O O O O O Hf O Hf Hf O Hf O O O Hf O Hf O O O O O Hf O O O Po Po O O Ba O O O Ba Po O Po O O O O Ba Ba O O", "tags": "10100011001001011011010010101011010110001111011001101101000110010101100012212221222112122222121212221112112111221111212111212122111122222121112111111111111111111111", "positions_angstrom": [[4.882, 8.484, 11.402], [5.356, 6.507, 6.056], [5.235, 2.447, 9.284], [4.18, 5.397, 5.895], [1.628, 4.806, 5.823], [1.114, 8.47, 7.99], [4.785, 4.036, 9.525], [3.445, 3.01, 14.816], [8.049, 5.33, 6.268], [6.78, 2.412, 8.72], [10.072, 1.195, 12.504], [6.089, 2.103, 6.204], [2.906, 4.525, 8.119], [2.0, 2.384, 12.672], [0.042, 10.028, 6.191], [8.654, 3.294, 11.804], [3.142, 6.352, 14.718], [6.75, 5.894, 5.462], [3.475, 5.344, 9.345], [5.442, 9.905, 12.0], [1.043, 8.726, 6.398], [5.544, 8.05, 9.964], [2.514, 9.02, 5.838], [9.442, 9.755, 8.524], [0.234, 1.941, 9.612], [4.476, 9.098, 7.742], [3.343, 8.82, 10.98], [7.927, 3.803, 6.776], [1.786, 10.224, 12.597], [8.487, 1.21, 6.973], [9.725, 4.311, 11.092], [1.362, 1.176, 10.479], [0.017, 8.71, 9.148], [9.164, 4.568, 14.805], [3.513, 2.834, 6.182], [1.183, 1.105, 12.081], [8.794, 1.697, 11.575], [0.571, 7.324, 5.737], [4.574, 1.642, 6.555], [4.758, 7.742, 8.576], [1.918, 2.691, 14.259], [9.236, 1.435, 10.055], [5.24, 1.786, 10.797], [5.402, 1.662, 13.506], [0.358, 5.767, 6.176], [0.315, 3.466, 10.19], [0.736, 8.989, 10.577], [5.62, 6.753, 7.638], [9.351, 6.058, 8.702], [10.344, 5.12, 12.363], [8.931, 5.109, 9.943], [4.083, 9.208, 6.161], [2.887, 5.39, 10.788], [10.437, 5.113, 14.015], [9.804, 0.37, 7.395], [9.639, 7.42, 9.476], [4.896, 7.964, 5.436], [0.142, 5.61, 7.797], [4.504, 1.344, 8.16], [5.096, 7.379, 12.53], [0.46, 6.57, 14.56], [0.369, 1.413, 8.1], [4.37, 0.25, 5.737], [1.929, 7.389, 14.39], [9.456, 5.36, 5.441], [1.809, 7.677, 12.764], [3.315, 7.041, 8.742], [1.915, 8.864, 11.69], [5.819, 0.971, 12.102], [8.207, 6.273, 7.588], [3.06, 4.377, 6.496], [7.349, 2.369, 7.184], [2.931, 2.154, 19.229], [9.875, 5.115, 24.507], [6.378, 7.922, 24.563], [8.113, 10.026, 20.406], [1.128, 9.073, 24.132], [9.877, 10.365, 24.508], [8.125, 3.822, 24.136], [8.111, 8.541, 18.951], [1.127, 7.603, 22.741], [1.125, 5.079, 22.549], [2.875, 5.115, 24.503], [8.059, 0.88, 18.916], [4.39, 6.102, 18.856], [2.877, 1.239, 23.033], [8.124, 3.35, 18.743], [8.129, 9.072, 24.136], [6.373, 2.672, 24.564], [6.376, 1.236, 23.038], [1.126, 3.823, 24.131], [8.124, 2.351, 22.75], [7.468, 0.974, 12.05], [2.877, 6.489, 23.033], [4.609, 4.792, 20.393], [4.635, 10.328, 22.55], [8.088, 6.038, 18.877], [2.877, 7.925, 24.558], [4.632, 5.079, 22.551], [4.627, 3.823, 24.133], [4.684, 0.882, 18.942], [9.884, 6.2, 20.808], [1.105, 10.002, 20.469], [8.127, 7.602, 22.747], [6.347, 8.951, 20.649], [1.294, 6.08, 18.885], [8.126, 5.076, 22.553], [1.129, 4.748, 20.418], [9.886, 7.45, 19.145], [6.318, 7.473, 19.146], [4.629, 7.603, 22.745], [9.874, 1.237, 23.036], [4.554, 8.617, 18.864], [9.896, 0.961, 20.832], [1.198, 4.115, 14.471], [4.573, 3.399, 18.809], [8.126, 10.327, 22.553], [4.645, 10.051, 20.436], [6.376, 5.113, 24.51], [9.886, 8.929, 20.644], [2.871, 8.933, 20.784], [1.194, 3.337, 18.845], [1.125, 10.328, 22.549], [6.359, 2.176, 19.151], [9.88, 7.924, 24.559], [2.87, 7.485, 19.384], [4.63, 9.073, 24.134], [1.124, 2.352, 22.742], [8.123, 4.732, 20.394], [10.155, 1.716, 17.091], [6.371, 0.995, 20.878], [6.371, 3.654, 20.583], [6.378, 6.486, 23.037], [4.627, 2.353, 22.744], [9.876, 6.488, 23.035], [6.377, 10.363, 24.512], [2.878, 10.365, 24.502], [7.346, 9.91, 14.514], [2.874, 2.675, 24.557], [6.329, 6.203, 20.806], [9.837, 2.159, 19.117], [2.889, 0.958, 20.888], [9.877, 2.674, 24.56], [2.874, 6.212, 20.951], [1.023, 0.245, 16.651], [8.106, 5.978, 16.58], [9.709, 9.951, 15.829], [9.697, 7.058, 17.081], [2.585, 4.862, 16.884], [1.194, 0.786, 18.92], [6.428, 7.113, 17.087], [9.865, 3.664, 20.588], [8.366, 1.925, 15.24], [8.976, 8.83, 14.299], [2.92, 1.77, 17.067], [4.474, 1.376, 15.661], [6.016, 2.172, 16.617], [2.096, 8.701, 15.292], [2.89, 3.675, 20.684], [1.161, 8.596, 18.853], [5.226, 8.206, 14.979], [4.258, 4.899, 12.635], [1.191, 1.409, 14.879], [7.894, 7.174, 14.829]]}, "structure_after_r2SCAN": {"cell_angstrom": [10.5, 10.5, 30.0], "elements": "Si Si Si O O O O O Si O O O O O O O O O Si O Si O O O Si O O O O O Si O Si O O Si Si O Si Si Si O O O Si O O O Si O O Si O Si Si O O O O O O O O Si O O O Si Si O Si Si Hf O O Hf Hf O Hf O O O O O O Hf O Hf O Hf Hf O O Hf Hf O O O O Hf O O Hf O O O O Hf Hf Hf O Hf O O O O O Hf O O O O O Hf O Hf Hf O Hf O O O Hf O Hf O O O O O Hf O O O Po Po O O Ba O O O Ba Po O Po O O O O Ba Ba O O", "tags": "10100011001001011011010010101011010110001111011001101101000110010101100012212221222112122222121212221112112111221111212111212122111122222121112111111111111111111111", "positions_angstrom": [[4.857, 8.449, 11.396], [5.356, 6.507, 6.056], [5.233, 2.449, 9.273], [4.18, 5.397, 5.895], [1.628, 4.806, 5.823], [1.114, 8.47, 7.99], [4.785, 4.035, 9.519], [3.351, 3.024, 14.72], [8.049, 5.33, 6.268], [6.78, 2.412, 8.72], [10.042, 1.137, 12.454], [6.089, 2.103, 6.204], [2.906, 4.525, 8.119], [1.925, 2.426, 12.582], [0.042, 10.028, 6.191], [8.595, 3.243, 11.749], [3.01, 6.197, 14.52], [6.75, 5.894, 5.462], [3.475, 5.345, 9.344], [5.372, 9.898, 11.967], [1.043, 8.726, 6.398], [5.542, 8.049, 9.961], [2.514, 9.02, 5.838], [9.442, 9.755, 8.524], [0.208, 1.92, 9.603], [4.476, 9.098, 7.742], [3.305, 8.723, 10.99], [7.927, 3.803, 6.776], [1.846, 10.231, 12.554], [8.487, 1.21, 6.973], [9.668, 4.272, 11.049], [1.337, 1.156, 10.454], [0.017, 8.71, 9.148], [8.938, 4.542, 14.64], [3.513, 2.834, 6.182], [1.162, 1.084, 12.056], [8.762, 1.645, 11.54], [0.571, 7.324, 5.737], [4.574, 1.642, 6.555], [4.758, 7.742, 8.576], [1.827, 2.66, 14.178], [9.208, 1.398, 10.023], [5.244, 1.783, 10.776], [5.353, 1.682, 13.463], [0.358, 5.767, 6.176], [0.266, 3.449, 10.15], [0.704, 9.035, 10.57], [5.62, 6.753, 7.638], [9.351, 6.058, 8.702], [10.295, 5.062, 12.313], [8.881, 5.099, 9.918], [4.083, 9.208, 6.161], [2.908, 5.395, 10.793], [10.292, 5.031, 13.961], [9.804, 0.37, 7.395], [9.652, 7.41, 9.488], [4.896, 7.964, 5.436], [0.142, 5.61, 7.797], [4.504, 1.344, 8.16], [5.093, 7.349, 12.517], [0.347, 6.456, 14.519], [0.369, 1.413, 8.1], [4.37, 0.25, 5.737], [1.794, 7.263, 14.302], [9.456, 5.36, 5.441], [1.607, 7.671, 12.718], [3.315, 7.041, 8.742], [1.874, 8.849, 11.674], [5.779, 0.95, 12.083], [8.207, 6.273, 7.588], [3.06, 4.377, 6.496], [7.349, 2.369, 7.184], [2.655, 2.081, 18.999], [9.598, 5.007, 24.243], [6.101, 7.814, 24.298], [7.832, 9.953, 20.144], [0.851, 8.965, 23.867], [9.6, 10.257, 24.244], [7.848, 3.715, 23.872], [7.831, 8.475, 18.704], [0.85, 7.495, 22.477], [0.848, 4.971, 22.285], [2.598, 5.008, 24.238], [7.807, 0.804, 18.635], [4.114, 6.022, 18.608], [2.6, 1.132, 22.768], [7.878, 3.288, 18.457], [7.852, 8.964, 23.872], [6.096, 2.565, 24.299], [6.099, 1.128, 22.774], [0.849, 3.715, 23.866], [7.847, 2.244, 22.485], [7.444, 0.92, 12.056], [2.6, 6.381, 22.768], [4.341, 4.706, 20.148], [4.358, 10.221, 22.286], [7.823, 5.968, 18.638], [2.6, 7.818, 24.294], [4.355, 4.972, 22.287], [4.35, 3.715, 23.869], [4.428, 0.792, 18.652], [9.614, 6.102, 20.551], [0.827, 9.924, 20.215], [7.85, 7.494, 22.482], [6.067, 8.858, 20.4], [1.012, 6.022, 18.634], [7.849, 4.968, 22.288], [0.853, 4.675, 20.16], [9.618, 7.38, 18.909], [6.051, 7.39, 18.919], [4.352, 7.496, 22.48], [9.597, 1.129, 22.771], [4.282, 8.535, 18.606], [9.624, 0.875, 20.559], [0.958, 3.965, 14.492], [4.288, 3.328, 18.566], [7.849, 10.219, 22.289], [4.377, 9.97, 20.17], [6.099, 5.005, 24.246], [9.612, 8.846, 20.395], [2.595, 8.849, 20.524], [0.928, 3.271, 18.592], [0.848, 10.22, 22.284], [6.099, 2.103, 18.87], [9.603, 7.817, 24.295], [2.588, 7.418, 19.131], [4.353, 8.965, 23.869], [0.847, 2.244, 22.477], [7.857, 4.64, 20.142], [9.939, 1.644, 16.807], [6.102, 0.893, 20.597], [6.11, 3.562, 20.307], [6.101, 6.379, 22.772], [4.35, 2.246, 22.479], [9.599, 6.38, 22.77], [6.1, 10.255, 24.247], [2.601, 10.258, 24.237], [6.978, 9.903, 14.53], [2.598, 2.567, 24.292], [6.05, 6.102, 20.551], [9.576, 2.09, 18.861], [2.625, 0.861, 20.622], [9.6, 2.567, 24.296], [2.596, 6.125, 20.682], [0.788, 0.17, 16.434], [7.856, 5.946, 16.365], [9.555, 9.894, 15.434], [9.408, 7.052, 16.858], [2.47, 4.793, 16.737], [0.923, 0.717, 18.664], [6.159, 7.032, 16.865], [9.596, 3.57, 20.328], [8.084, 1.916, 15.099], [8.543, 8.856, 14.042], [2.678, 1.69, 16.866], [4.294, 1.362, 15.571], [5.807, 2.205, 16.494], [2.063, 8.532, 15.252], [2.612, 3.594, 20.437], [0.88, 8.548, 18.59], [4.885, 8.171, 14.96], [4.362, 4.801, 12.57], [1.242, 1.268, 14.7], [7.663, 7.14, 14.622]]}, "run_times": ["melt and quench of 2 cells with the learned potential PET-MAD, 64 runs (164 atoms): 2,503 to 6,316 s each on 4 vCPUs (AMD EPYC, Intel Xeon).", "r²SCAN relaxation, 127 runs (164 atoms): 469 to 2,619 s each on 16 vCPUs (AMD EPYC, Intel Xeon).", "HSE06 single point, 4 runs (164 atoms): 750 to 1,124 s each on 16 vCPUs (AMD EPYC, Intel Xeon)."]}